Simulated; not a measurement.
{"formula": "Pt3In2Si", "space_group": "Cmcm", "property": "relaxed structure and formation energy", "method": {"name": "r²SCAN", "program": "our DFT code", "known_error": "On alloys and other crystals with few anions or none in our tests, it missed measured formation enthalpies by 0.05 eV per atom and volumes by 1.5% on average. Its competing phases and elements may have used any of our builds. Put on one zero, their energies agreed within 0.13 meV per atom in nine of ten, but about one magnetic run in fifty ended in another state."}, "notes": ["A learned potential took the relaxation's first steps, and DFT finished it. No distortion of lower symmetry was looked for, except any that an order of spins or orbitals brings, so the crystal may be unstable against one.", "The values with spin–orbit coupling rest on a further run, with no atom moved. All the others leave it out. In our tests on six compounds, our DFT code and VASP differed by 0.01 eV per atom on average in the coupling's effect on the formation energy.", "The hull is built from a list of measured and predicted phases of these elements, in the same method. Most of those were relaxed by a learned potential and then loosely by DFT, which in a few left the potential's cell as it was.", "In our tests the cohesive energies of 22 transition metals missed by 0.4 eV per atom on average, and a compound carries its elements' errors in proportion.", "The states at the Fermi level are averaged over about 0.1 eV.", "A label such as Pt1 counts that element's sites, in the structure's order.", "The formation energy is relative to fcc Pt, tetragonal In and diamond Si.", "Our list of phases has no other structure of this formula, so none was compared."], "values": {"formation_energy_eV_per_atom": -0.701, "energy_above_hull_meV_per_atom": 0, "cohesive_energy_eV_per_atom": 5.12, "band_gap_eV": 0.0, "states_at_fermi_level_per_eV_per_atom": 0.29, "unenhanced_sommerfeld_coefficient_mJ_per_K2_per_mol_of_atoms": 0.69, "density_g_per_cm3": 12.74, "volume_Å3_per_atom": 18.31, "magnetic_order": "none", "formation_energy_with_spin_orbit_eV_per_atom": -0.669, "band_gap_with_spin_orbit_eV": 0.0, "states_at_fermi_level_with_spin_orbit_per_eV_per_atom": 0.31, "dimensions_of_bonding": 3, "is_polar": false, "nearest_neighbours_Å": {"Pt–Si": 2.44, "Pt–In": 2.78}, "neighbours": {"Pt1": "2 Si at 2.47 Å (180° apart), 2 Pt at 2.76 Å and 4 In at 2.78 Å", "Pt2": "2 Si at 2.44 Å (103° apart), 3 Pt (2 at 2.76 and 1 at 3.04 Å) and 4 In (2 at 2.78 and 2 at 2.81 Å)", "In": "6 Pt (4 at 2.78 and 2 at 2.81 Å) and 4 In (2 at 3.42 and 2 at 3.46 Å)", "Si": "6 Pt (4 at 2.44 and 2 at 2.47 Å) [distorted trigonal prism]"}, "shortest_distances_of_other_pairs_Å": {"In–Si": 3.66, "Si–Si": 3.82}, "lowest_mixture_of_other_formulas": [{"formula": "PtIn2", "space_group": "Fm-3m", "share_of_atoms": 0.5, "formation_energy_eV_per_atom": -0.608, "structure_is_from": "the Materials Project"}, {"formula": "Pt2Si", "space_group": "I4/mmm", "share_of_atoms": 0.5, "formation_energy_eV_per_atom": -0.769, "structure_is_from": "the Materials Project"}], "energy_above_that_mixture_meV_per_atom": -12}, "structure": {"cell": {"a": 11.822, "b": 6.739, "c": 5.516}, "sites": [["Pt", "4a", 0, 0, 0], ["Pt", "8e", 0.3715, 0, 0], ["In", "8g", 0.1843, 0.1546, 0.25], ["Si", "4c", 0, 0.6965, 0.25]], "relaxed_in": "r²SCAN", "before_relaxation": {"source": "a guess, made by putting other elements into another crystal's structure, and relaxing or resizing it with learned potentials", "space_group": "Cmcm", "cell": {"a": 11.8, "b": 6.773, "c": 5.491}, "sites": [["Pt", "4a", 0, 0, 0], ["Pt", "8e", 0.3724, 0, 0], ["In", "8g", 0.1839, 0.1547, 0.25], ["Si", "4c", 0, 0.6984, 0.25]]}}, "notes_on_the_results": {"notes": ["The relaxed crystal is itself among the listed phases, one built by analogy with a form of Pt₃In₂Sb.", "No lower state came from starting with parallel spins.", "Its electrons could fill whole bands, but these overlap the next by at least 1.59 eV."]}, "run_times": {"relaxation_and_ground_state": ["The learned potential PET-MAD, first guess at the structure, which DFT may not use (12 atoms): 9 s on 4 vCPUs (AMD EPYC).", "Our DFT code, r²SCAN single point, 4 runs (12 atoms): from 12 s (160 k-points, light settings) to 26 s (160 k-points, spin-polarised, light settings) on 4 vCPUs (AMD EPYC), summing to 82 s.", "Our DFT code, r²SCAN single point (12 atoms, 420 k-points): 11 s on 16 vCPUs (AMD EPYC).", "Our DFT code, r²SCAN relaxation (12 atoms, 200 k-points, 4 steps): 12 s on 16 vCPUs (AMD EPYC).", "Our DFT code, r²SCAN single point with band energies (12 atoms, 192 k-points, bands at 185 k-points): 15 s on 16 vCPUs (AMD EPYC).", "Our DFT code, r²SCAN single point with density of states (12 atoms, 90 k-points, 720-point k-mesh for the density of states): 12 s on 16 vCPUs (AMD EPYC).", "Our DFT code, r²SCAN+SOC single point with density of states (12 atoms, 90 k-points, 720-point k-mesh for the density of states): 30 s on 16 vCPUs (AMD EPYC).", "Together these used 27 vCPU-minutes."]}}